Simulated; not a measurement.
{"formula": "BiFeO3", "space_group": "Pnma", "property": "surface energy and band edges", "of": {"face": "(0 1 0)", "terminations": ["O, with Fe at 0.36 Å beneath it as cut", "BiO, with O at 1.59 Å beneath it as cut"]}, "method": {"name": "r²SCAN+U (U = 2.5 eV on Fe) on a slab", "program": "dft"}, "notes": ["The cut breaks 19.5 Bi–O (2.35 to 2.70 Å) and 6.5 Fe–O (2.03 Å) bonds per nm², for the two new faces together.", "The slab's two sides differ, so its energy and stress are their means, and any pair of numbers is in the order of the terminations.", "With a U, the d or f electrons at a face may have several states, and no other was sought.", "The slab is bare and stoichiometric. A learned potential (PET-OMat) chose its cut.", "The values leave out spin–orbit coupling.", "The remaining notes are on the crystal's structure and ground state.", "A real form can lie above another if it is made at high pressure or temperature. DFT can also misrank two forms, as r²SCAN puts rutile above anatase, and hcp Co above bcc.", "In our tests on oxides, the gap in r²SCAN with a U missed measured ones by 0.5 eV on average, and was about as often too wide as too narrow.", "With spin–orbit coupling a gap in r²SCAN+U is usually too narrow, so it needn't be nearer the real one than the gap without.", "r²SCAN+U can choose the wrong magnetic order, or give one to a crystal that really has none."], "caution": "Some of these results are doubtful; see the notes after them.", "values": {"mean_surface_energy_J_per_m2": null, "ionisation_energy_eV": null, "electron_affinity_eV": null}, "structure": {"cell": {"a": 5.664, "b": 7.81, "c": 5.436}, "sites": [["Bi", "4c", 0.0484, 0.25, 0.4916], ["Fe", "4a", 0, 0, 0], ["O", "4c", 0.4719, 0.25, 0.5961], ["O", "8d", 0.1989, 0.5461, 0.6945]], "relaxed_in": "r²SCAN+U (U = 2.5 eV on Fe)", "starting_structure": "a calculated one from the Materials Project", "slab": {"atoms": 60, "thickness_A": 23.4, "surface_cell": {"a": 5.44, "b": 5.66, "gamma": 90.0}}}, "ground_state": {"method": "r²SCAN+U", "program": "dft", "energy_above_hull_meV_per_atom": 23, "magnetic_order": "antiferromagnetic"}, "notes_on_the_results": {"notes": ["As cut, the slab has an electric field inside, from a polar cut or from charge that passes between its sides, and it wasn't relaxed. Another termination of this face needn't have one. Such a field tilts a slab's levels, and makes its energy depend on its thickness. So its figures are unreliable, and none is given as a value.", "The remaining notes are on the crystal's structure and ground state.", "Another structure of this formula, a measured one (COD 2102909) in space group R3c, lies 19 meV per atom below the crystal."], "on_the_method": {"known_error": "None applies, since it gives no value."}}, "run_times": {"this_property": ["The learned potential PET-OMat, first guess at the structure, which DFT may not use (20 atoms): 10 s on 4 vCPUs (AMD EPYC).", "The learned potential PET-OMat, screening and relaxations of candidate slabs, 3 runs (at most 96 atoms): from 95 s (1 face) to 4.3 min (12 faces) on 16 vCPUs, summing to 7.5 min.", "r²SCAN+U relaxation in a fixed cell, 6 runs (spin-polarised, cell with vacuum): from 43 s (40 atoms, 9 k-points, 8 steps) to 2.7 min (100 atoms, 6 k-points, 7 steps) on 16 vCPUs (AMD EPYC), summing to 8.2 min.", "r²SCAN+U single point, 15 runs (spin-polarised): from 10 s (20 atoms, 60 k-points) to 14 min (60 atoms, 100 k-points, cell with vacuum) on 16 vCPUs (AMD EPYC), summing to 27 min.", "r²SCAN+U single point with band energies, 3 runs (spin-polarised, cell with vacuum): from 2.4 min (60 atoms, 16 k-points, bands at 28 k-points) to 6.4 min (100 atoms, 12 k-points, bands at 22 k-points) on 16 vCPUs (AMD EPYC), summing to 11 min.", "r²SCAN+U single point with band energies (20 atoms, 36 k-points, bands at 1 k-point, spin-polarised): 23 s on 4 vCPUs (AMD EPYC).", "HSE06 single point with band energies (20 atoms, 36 k-points, bands at 7 k-points, spin-polarised): 53 s on 16 vCPUs (AMD EPYC).", "HSE06 single point, 3 runs (spin-polarised, cell with vacuum): from 2.5 min (40 atoms, 9 k-points) to 4.5 min (60 atoms, 6 k-points) on 16 vCPUs (AMD EPYC), summing to 9.6 min.", "Together these used 17 vCPU-hours.", "These runs were for 4 cuts of its faces together."]}}